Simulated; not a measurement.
{"formula": "C15H15N3O2S", "space_group": "P-1", "property": "spin–orbit splittings at the band edges", "method": {"name": "r²SCAN with spin–orbit coupling", "program": "dft", "known_error": "In our tests on 11 semiconductors with no atom heavier than tellurium, r²SCAN's split-off energies were typically 5% under the measured ones (in Carrier and Wei, arXiv:cond-mat/0403409), while its gaps are usually too narrow, and its spin splittings have had only one test against measurement (Sakano et al., arXiv:1205.3005)."}, "notes": ["The bands, and so the gap, were made self-consistent with spin–orbit coupling, with no atom moved.", "The crystal has an inversion, which with time reversal keeps every level twofold, so no band's spins are split.", "Coordinates of k are in the reciprocal axes of the conventional cell.", "The remaining notes are on the crystal's structure and ground state.", "In a crystal of molecules, the gap in r²SCAN+rVV10 was typically 35 to 45% narrower than by G₀W₀ in our tests."], "caution": "The crystal's structure or ground state is in some doubt; see the notes after the results.", "structure": {"cell": {"a": 4.762, "b": 10.806, "c": 13.865, "alpha": 75.31, "beta": 83.84, "gamma": 91.1}, "sites": [["C", "2i", 0.0484, 0.3479, 0.2833], ["C", "2i", 0.0181, 0.8333, 0.3502], ["C", "2i", 0.0751, 0.7051, 0.3606], ["C", "2i", 0.0332, 0.3162, 0.0915], ["C", "2i", 0.1122, 0.0798, 0.8212], ["C", "2i", 0.136, 0.5951, 0.878], ["C", "2i", 0.1294, 0.5802, 0.7808], ["C", "2i", 0.1273, 0.9012, 0.412], ["C", "2i", 0.2513, 0.6465, 0.4309], ["C", "2i", 0.2192, 0.2605, 0.2515], ["C", "2i", 0.2134, 0.2418, 0.1539], ["C", "2i", 0.3004, 0.8413, 0.4827], ["C", "2i", 0.3656, 0.7142, 0.4916], ["C", "2i", 0.3888, 0.1536, 0.117], ["C", "2i", 0.4433, 0.4095, 0.8096], ["H", "2i", 0.0544, 0.3615, 0.3578], ["H", "2i", 0.0249, 0.3016, 0.0172], ["H", "2i", 0.0194, 0.3482, 0.6851], ["H", "2i", 0.0801, 1.0009, 0.4035], ["H", "2i", 0.2973, 0.5468, 0.4386], ["H", "2i", 0.2342, 0.9676, 0.9507], ["H", "2i", 0.2722, 0.5398, 0.9285], ["H", "2i", 0.3068, 0.0479, 0.6952], ["H", "2i", 0.3012, 0.3514, 0.8725], ["H", "2i", 0.3919, 0.5405, 0.1637], ["H", "2i", 0.3787, 0.1498, 0.0393], ["H", "2i", 0.4603, 0.6524, 0.2339], ["H", "2i", 0.3863, 0.8932, 0.5311], ["H", "2i", 0.4995, 0.6685, 0.5474], ["H", "2i", 0.505, 0.1426, 0.2775], ["O", "2i", 0.287, 0.4976, 0.7429], ["O", "2i", 0.3931, 0.1955, 0.3145], ["N", "2i", 0.1588, 0.1018, 0.7205], ["N", "2i", 0.2723, 0.9911, 0.8736], ["N", "2i", 0.4423, 0.9179, 0.8279], ["S", "2i", 0.1255, 0.8458, 0.1167]], "relaxed_in": "r²SCAN+rVV10", "starting_structure": "a measured one from the Crystallography Open Database"}, "values": {"r²SCAN_gap_without_the_coupling_eV": 2.58, "r²SCAN_gap_with_the_coupling_eV": 2.58, "valence_top_at": "zone-boundary point k = (0.5, 0.5, 0.5)", "conduction_bottom_at": "near k = (−0.48, 0.46, 0.21)", "valence_spin_splitting_meV": 0, "valence_spin_splitting_coefficient_α_eV_Å": 0, "conduction_spin_splitting_meV": 0, "conduction_spin_splitting_coefficient_α_eV_Å": 0}, "ground_state": {"method": "r²SCAN+rVV10", "program": "dft", "energy_above_hull_meV_per_atom": 234, "magnetic_order": "none"}, "notes_on_the_results": {"notes": ["Without the coupling, neither edge is a threefold level that lies clear of the other bands, so no split-off energy is given.", "The remaining notes are on the crystal's structure and ground state.", "The crystal's relaxation moved far from the starting structure.", "Its volume ends 7% smaller than in the measured structure from which it began. The calculation leaves out thermal and zero-point expansion."]}, "run_times": {"this_property": ["r²SCAN single point, 2 runs (72 atoms): 14 s (16 k-points) and 42 s (72 k-points) on 16 vCPUs (Intel Xeon).", "r²SCAN single point with band energies, 2 runs (72 atoms, 16 k-points): 23 s (bands at 30 k-points) and 35 s (bands at 80 k-points) on 16 vCPUs (Intel Xeon).", "r²SCAN+SOC single point with band energies (72 atoms, 16 k-points, with a search for the band edges over many further k-points): 49 s on 16 vCPUs (Intel Xeon).", "Together these used 43 vCPU-minutes."]}}